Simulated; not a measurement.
{"formula": "LaAs2", "space_group": "Cc", "property": "point defect", "of": {"defect": "Se on As's site", "site": ["As", "4a", 0.2029, 0.3772, 0.0967]}, "method": {"name": "HSE06 supercell at one k-point, with the atoms held where r²SCAN left them after a search in PBEsol, and corrected for its size", "program": "VASP 6.6.1, with our DFT code for the band gap and the permittivities, and pydefect 0.10.1 for the correction"}, "notes": ["Only the nearest neighbours are listed, so longer bonds may be left out.", "A shallow level's depth isn't the hybrid's own, since the model takes its mass and permittivity from the study in r²SCAN."], "caution": "Some of these results are doubtful; see the notes after them.", "values": {"host_band_gap_eV": 1.05, "stable_charges": [1, 0], "further_charges_may_be_stable": true, "transition_levels": [{"charges": "+1/0", "above_valence_band_eV": 1.04, "below_conduction_band_eV": 0.01, "kind": "shallow donor"}]}, "structure": {"cell": {"a": 12.981, "b": 14.556, "c": 9.155, "beta": 134.81}, "sites": [["La", "4a", 0, 0.0405, 0], ["La", "4a", 0.1048, 0.4584, 0.304], ["La", "4a", 0.1833, 0.2218, 0.6023], ["La", "4a", 0.3898, 0.1973, 0.2067], ["As", "4a", 0.0803, 0.1286, 0.7864], ["As", "4a", 0.2029, 0.3772, 0.0967], ["As", "4a", 0.2926, 0.1274, 0.4276], ["As", "4a", 0.3136, 0.0256, 0.6752], ["As", "4a", 0.3201, 0.3735, 0.9687], ["As", "4a", 0.3947, 0.3725, 0.6937], ["As", "4a", 0.479, 0.1188, 0.9879], ["As", "4a", 0.4858, 0.2477, 0.6289]], "relaxed_in": "r²SCAN", "starting_structure": "a measured one from the Crystallography Open Database"}, "ground_state": {"method": "r²SCAN", "program": "our DFT code", "energy_above_hull_meV_per_atom": 0, "magnetic_order": "none"}, "notes_on_the_results": {"notes": ["Charges from +1 to −1 were calculated, in a supercell of 48 atoms whose images lie 9.8 Å apart. There, at one mean-value k-point, away from Γ, VASP relaxed eleven defect structures with PBEsol, and then, with r²SCAN, the best at each charge that the defect held. A relaxation stops, often at its first step in the second functional, once it is predicted to gain under 4 meV more in the first or 8 meV in the second, and that gain is counted. One that runs out of steps may have up to 50 meV left. The size correction (after Kumagai and Oba) uses a static permittivity of 25 to 26 by axis. Of three sites it is on the one that is lowest at a charge of +1, by 1.29 and 1.29 eV in PBEsol. Its other charges were started only there, and on another site its levels may differ. Of the eight sites that As has, only three were calculated.", "VASP then ran HSE06 on two of the defect's structures and on the perfect cell, with the atoms held. Those are the states that were stable in r²SCAN or might become so, and the hybrid hasn't tested any other charge. The valence-band top is the perfect cell's highest level, moved by r²SCAN's step from its k-point to the true top, and the gap of 1.1 eV is HSE06's by our DFT code.", "As the Fermi level rises through the gap, the defect's charge goes from +1 to 0. (+1/0) is shallow: no deeper state of its electron was found, and a hydrogen-like model with a calculated band mass of 0.54 free-electron masses binds it by roughly 0.011 eV. No negative state was found to be stable in the gap.", "Counting from the valence-band top, the study from r²SCAN's energies, in the same gap, has (+1/0) shallow, about 0.011 eV from the conduction-band bottom by a hydrogen-like model.", "At a charge of +1, it has 5 La at 3.08 to 3.23 Å and 2 As at 3.14 to 3.53 Å, where As had 2 As at 2.49 to 3.54 Å and 5 La at 3.12 to 3.21 Å.", "In HSE06 some of the charge is in a band at a charge of 0, so that state is left out.", "Much of the conduction-band bottom lies on La, whose 4f levels r²SCAN misplaces, so the defect's levels are less sure than usual. At a charge of −1 the extra electrons spread widely from each of the search's usual starting structures that settled in PBEsol, whose conduction band lies too low. So three distorted starting structures were relaxed again at a k-point where that band lies 0.11 eV higher. None gave a settled structure with those electrons localised in the gap. A DX centre isn't ruled out.", "These further numbers aren't settled. A state at a charge of 0 isn't counted, since some of the charge is in a band. If it is counted, then by HSE06's own states, at +1 and 0, (+1/0) lies 0.15 eV inside the conduction band. The energy of so spread an electron depends on the cell. At its one k-point, the perfect crystal's lowest empty level lies 0.34 eV above the conduction-band bottom, and the electron gains up to 0.11 eV by exchange with itself.", "Another form of this crystal is 1 meV per atom lower, so this one may be unstable to a distortion that this supercell can't hold.", "The remaining notes are on the crystal's structure and ground state.", "At its size, the gap in r²SCAN is typically 20 to 40% too narrow, by our tests, and can be under half the real one."], "on_the_method": {"known_error": "Twenty donors' levels were 0.13 eV from measured ones on average, but the eight deeper than 0.1 eV were 0.3 off and the worst 1.2."}}, "run_times": {"this_property": ["Our DFT code, r²SCAN single point (24 atoms, 16 k-points): 32 s on 4 vCPUs (Intel Xeon).", "Our DFT code, HSE06 single point with band energies (24 atoms, 3×3×3 k-mesh, bands at 3 k-points): 11 min on 32 vCPUs (Intel Xeon).", "Our DFT code, r²SCAN single point with band energies (24 atoms, 36 k-points, bands at 4 k-points): 29 s on 16 vCPUs (Intel Xeon).", "Our DFT code, r²SCAN DFPT Γ-point phonons, permittivity and Born charges with their ground state (24 atoms, 48 k-points, further k-points of its own for the field's response): 14 min on 16 vCPUs (Intel Xeon).", "pydefect, finite-size charge corrections, 11 runs: 2 to 3 s each on 4 vCPUs, summing to 26 s.", "Its runs, timed or not, include those on the perfect crystal, and the semilocal search for the defect's structures."]}}